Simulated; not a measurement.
{"formula": "HfPt5Ge", "space_group": "P4/mmm", "property": "relaxed structure and formation energy", "method": {"name": "r²SCAN", "program": "our DFT code", "known_error": "On alloys and other crystals with few anions or none in our tests, it missed measured formation enthalpies by 0.05 eV per atom and volumes by 1.5% on average. Its competing phases and elements may have used one too. Put on one zero, their energies agreed within 0.13 meV per atom in nine of ten, but about one magnetic run in fifty ended in another state."}, "notes": ["A learned potential took the relaxation's first steps, and DFT finished it. No distortion of lower symmetry was looked for, except any that an order of spins or orbitals brings, so the crystal may be unstable against one.", "The values with spin–orbit coupling rest on a further run, with no atom moved. All the others leave it out. In our tests on six compounds, our DFT code and VASP differed by 0.01 eV per atom on average in the coupling's effect on the formation energy.", "The hull is built from a list of measured and predicted phases of these elements, in the same method. Most of those were relaxed by a learned potential and then loosely by DFT, which in a few left the potential's cell as it was.", "In our tests the cohesive energies of 22 transition metals missed by 0.4 eV per atom on average, and a compound carries its elements' errors in proportion.", "The states at the Fermi level are averaged over about 0.1 eV.", "A label such as Pt1 counts that element's sites, in the structure's order.", "The formation energy is relative to hcp Hf, fcc Pt and diamond Ge.", "Our list of phases has no other structure of this formula, so none was compared."], "values": {"formation_energy_eV_per_atom": -0.899, "energy_above_hull_meV_per_atom": 0, "cohesive_energy_eV_per_atom": 6.42, "band_gap_eV": 0.0, "states_at_fermi_level_per_eV_per_atom": 0.12, "unenhanced_sommerfeld_coefficient_mJ_per_K2_per_mol_of_atoms": 0.28, "density_g_per_cm3": 17.88, "volume_Å3_per_atom": 16.27, "magnetic_order": "none", "formation_energy_with_spin_orbit_eV_per_atom": -0.859, "band_gap_with_spin_orbit_eV": 0.0, "states_at_fermi_level_with_spin_orbit_per_eV_per_atom": 0.11, "dimensions_of_bonding": 3, "is_polar": false, "nearest_neighbours_Å": {"Pt–Ge": 2.54, "Hf–Pt": 2.82, "Pt–Pt": 2.82}, "neighbours": {"Hf": "12 Pt (8 at 2.82 and 4 at 2.85 Å) [cuboctahedron]", "Pt1": "8 Pt at 2.82 Å and 4 Hf at 2.85 Å [cuboctahedron]", "Pt2": "2 Ge at 2.54 Å (105° apart), 2 Hf at 2.82 Å and 7 Pt (2 at 2.82, 4 at 2.85 and 1 at 3.08 Å)", "Ge": "8 Pt at 2.54 Å [cube]"}, "lowest_mixture_of_other_formulas": [{"formula": "HfPt7Ge2", "space_group": "I4/mmm", "share_of_atoms": 0.714, "formation_energy_eV_per_atom": -0.74, "structure_is_by_analogy": true}, {"formula": "HfPt3", "space_group": "P6_3/mmc", "share_of_atoms": 0.286, "formation_energy_eV_per_atom": -1.15, "structure_is_from": "the Materials Project"}], "energy_above_that_mixture_meV_per_atom": -41}, "structure": {"cell": {"a": 4.029, "c": 7.017}, "sites": [["Hf", "1a", 0, 0, 0], ["Pt", "1c", 0.5, 0.5, 0], ["Pt", "4i", 0, 0.5, 0.2807], ["Ge", "1d", 0.5, 0.5, 0.5]], "relaxed_in": "r²SCAN", "before_relaxation": {"source": "a guess, made by putting other elements into another crystal's structure, and relaxing or resizing it with learned potentials", "space_group": "P4/mmm", "cell": {"a": 3.998, "c": 7.154}, "sites": [["Hf", "1a", 0, 0, 0], ["Pt", "1c", 0.5, 0.5, 0], ["Pt", "4i", 0, 0.5, 0.2805], ["Ge", "1d", 0.5, 0.5, 0.5]]}}, "notes_on_the_results": {"notes": ["The relaxed crystal is itself among the listed phases, one built by analogy with a form of HfPt₅P.", "No lower state came from starting with parallel spins.", "Its electrons could fill whole bands, but these overlap the next by at least 1.91 eV."]}, "run_times": {"relaxation_and_ground_state": ["The learned potential PET-MAD, first guess at the structure, which DFT may not use (7 atoms): 12 s on 4 vCPUs (AMD EPYC).", "Our DFT code, r²SCAN single point, 5 runs (7 atoms): from 8 s (72 k-points, spin-polarised) to 14 s (294 k-points, spin-polarised, light settings) on 4 vCPUs, summing to 52 s.", "Our DFT code, r²SCAN relaxation (7 atoms, 384 k-points, 5 steps): 14 s on 4 vCPUs (Intel Xeon).", "Our DFT code, r²SCAN relaxation (7 atoms, 720 k-points, 4 steps): 10 s on 16 vCPUs (AMD EPYC).", "Our DFT code, r²SCAN single point with band energies (7 atoms, 384 k-points, bands at 175 k-points): 18 s on 4 vCPUs (AMD EPYC).", "Our DFT code, r²SCAN single point with density of states (7 atoms, 196 k-points, 1,568-point k-mesh for the density of states): 6 s on 4 vCPUs (AMD EPYC).", "Our DFT code, r²SCAN+SOC single point with density of states (7 atoms, 196 k-points, 1,568-point k-mesh for the density of states): 17 s on 16 vCPUs (AMD EPYC).", "Together these used 14 vCPU-minutes."]}}